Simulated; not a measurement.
{"material": "amorphous SiO₂/largely crystalline HfO₂ with an oxide layer of 50% Dy and 50% Ge", "family": "dipole layers between amorphous silica and largely crystalline hafnia", "design": {"dopant": "Ge", "codopant": "Dy", "share": 50}, "added_cations_1e14_per_cm2": {"Dy": 3.63, "Ge": 3.63}, "method": "Learned potentials made this structure. NEP89 quenched the two films, and PET-MAD relaxed them, and then, with every mass set to 25 u, melted the middle of the stack at 5000 K, held it at 3200 K for 4.5 ps, cooled it to 1400 K in 9 ps and then to 100 K, and relaxed it. r²SCAN in our DFT code at 500 eV (PAW, Γ point, dipole correction) then relaxed it for up to 12 steps, towards 0.12 eV/Å. Atoms tagged 0 stayed where the potentials put them, and those tagged 2 moved as one body. The undoped stacks' and crystalline oxides' values were calculated beforehand in our DFT code, with the same PAW files. A threshold shift is the vacuum step of a blank, which is the same stack with a layer of HfO₂, less this stack's. The learned potential is poor for open 4f shells, so it melted Y in place of Dy, and only the DFT relaxation tells the two apart. There Dy is trivalent, with its 4f electrons held in the core, so their levels are left out of the gap.", "check_against_measurements": "This method missed its check: for six elements, differences between mean shifts were 0.32 V off, where 0.25 was allowed and predicting no change gives 0.44. That supports a large change's direction, and not its size. The other quantities are unchecked. Measured with Dy alone, in other stacks: about −0.25 V from a 1 nm cap, of which an unknown share reached the interface (Van Elshocht et al., Journal of Vacuum Science and Technology B 27, 209, 2009). No measured shift was compared for Ge.", "limits": "There is no silicon channel, gate metal or fixed charge, and the layer was put at the interface by hand. The potentials have no explicit long-range electrostatics. PET-MAD's energies favour large dipoles more than r²SCAN's do, so it probably exaggerates differences between layers. The slab's free faces can set its gap. The melt's height is fixed by an assumed volume for each oxide, which the added thickness mostly repeats.", "note": "This is one small glass. Its step scatters from glass to glass by 0.6 to 1.2 V, depending on the layer, so only the mean of many is a prediction. A state's shares are as our DFT code divides it among the atoms, and another division would give other shares.", "caution": "Some of these results are doubtful; see the notes after them.", "zero_of_the_shifts": "The blank only adds HfO₂ to HfO₂, which should shift nothing, yet its vacuum step lies 0.26 ± 0.05 V from that of the stack with no layer, for an unknown cause. So the zero of these shifts is unsure by about that much, and those from the blank were mostly more negative than the measured ones. This layer's mean shift is negative from the blank and positive from the stack with no layer, so the calculation doesn't show which way it moves a threshold.", "threshold_shift_of_all_cells_V": {"mean": -0.188, "standard_error": 0.068, "cells": 127, "mean_from_the_stack_with_no_layer": 0.074}, "r2SCAN": {"vacuum_step_hafnia_less_silica_eV": -1.42, "slab_gap_eV": 3.854, "highest_filled_state_shares": {"O": 0.95, "Si": 0.0, "Hf": 0.02, "Ge": 0.02, "Dy": 0.0}, "lowest_empty_state_shares": {"O": 0.5, "Si": 0.0, "Hf": 0.28, "Ge": 0.19, "Dy": 0.02}, "threshold_shift_V": 0.006, "largest_force_left_eV_per_angstrom": 0.31, "dopants": {"Dy": {"effective_coordination_number": 5.24, "oxygen_bond_angstrom": 2.247, "share_of_its_oxygens_on_Si": 0.32, "share_of_its_oxygens_on_Hf": 0.77}, "Ge": {"effective_coordination_number": 3.92, "oxygen_bond_angstrom": 1.774, "share_of_its_oxygens_on_Si": 0.31, "share_of_its_oxygens_on_Hf": 0.62}}, "Si_O_Si_bridges": 41, "oxygens_on_one_Si": 14, "O_O_bonds": 0}, "structure_from_the_learned_potentials": {"cell_angstrom": [10.5, 10.5, 29.0], "elements": "O O O O O Si Si O Si Si Si O Si Si O O O Si O Si Si O O Si Si Si O O O O O Si O O O O O O O O Si O O O Si O O O O O O O O Si O O O Si Si O Si Si Si O Si O Si O O O O O Hf O O O Hf O Hf O O O O O O O Hf O O O Hf Hf O O O O Hf O O O O O O Hf Hf O Hf O Hf O O Hf O O Hf Hf O O Hf O Hf O Hf O Hf O Hf O O Hf O Hf O O Hf O O O O O O O Hf Hf O O O Ge Ge Ge O Dy Dy O O O O O Dy O O Dy O O O Ge", "tags": "1010110000001111001011010011000100110011101000010101110010110100101101102112222212121122122122212121111111122221112221122112111222121212212112111111111111111111111111", "positions_angstrom": [[9.548, 4.998, 10.18], [6.463, 9.793, 5.142], [8.979, 2.88, 13.343], [7.145, 3.904, 5.523], [5.019, 3.35, 10.654], [9.268, 0.933, 8.91], [5.062, 9.721, 5.98], [4.737, 3.018, 6.066], [2.286, 0.317, 6.06], [1.471, 7.931, 7.329], [6.609, 5.971, 8.416], [3.157, 4.156, 7.796], [0.065, 5.481, 13.998], [7.377, 3.294, 13.218], [1.377, 7.954, 8.952], [9.544, 6.136, 12.868], [5.326, 6.929, 8.041], [5.747, 4.28, 6.258], [1.289, 6.93, 11.394], [3.699, 2.698, 7.256], [2.286, 7.304, 10.118], [4.062, 0.638, 10.543], [3.79, 0.089, 5.424], [9.459, 2.949, 14.887], [8.681, 3.822, 6.091], [6.807, 9.943, 8.41], [2.665, 5.709, 9.786], [9.754, 10.238, 9.882], [4.597, 8.189, 5.871], [6.177, 4.528, 7.809], [0.676, 4.201, 8.435], [4.066, 2.205, 10.011], [8.748, 3.639, 7.711], [8.982, 10.395, 5.203], [4.094, 4.116, 14.27], [6.572, 5.671, 9.998], [1.889, 9.407, 6.772], [8.011, 6.479, 7.695], [9.646, 2.336, 9.65], [7.638, 0.776, 8.825], [2.196, 4.288, 9.073], [4.516, 2.015, 8.475], [9.705, 4.624, 15.144], [9.978, 0.842, 7.419], [9.97, 1.032, 5.804], [5.452, 10.163, 7.52], [8.366, 7.775, 5.38], [1.073, 4.503, 13.258], [2.732, 6.909, 7.077], [7.024, 9.813, 14.164], [0.962, 0.732, 5.196], [10.423, 9.44, 12.347], [3.513, 8.368, 10.444], [4.673, 9.594, 10.647], [9.45, 2.54, 5.444], [2.49, 1.681, 6.934], [5.106, 5.503, 12.192], [7.912, 9.303, 5.721], [9.367, 9.295, 11.156], [9.275, 7.762, 10.546], [9.066, 6.73, 6.435], [5.945, 4.633, 11.114], [4.341, 6.862, 6.731], [4.889, 5.607, 5.826], [6.72, 9.075, 12.716], [9.337, 5.275, 5.753], [9.716, 3.833, 9.032], [7.874, 9.614, 11.709], [0.046, 7.358, 6.765], [2.576, 2.994, 10.04], [7.015, 4.577, 14.236], [7.828, 9.237, 7.355], [9.548, 9.353, 22.318], [8.144, 2.458, 15.721], [1.522, 6.035, 19.825], [0.161, 0.603, 22.038], [6.879, 7.602, 23.408], [5.728, 2.353, 23.848], [4.289, 2.351, 22.328], [2.92, 9.344, 23.79], [8.886, 9.605, 19.933], [0.476, 5.853, 23.854], [4.344, 0.503, 15.164], [5.729, 5.856, 23.848], [2.526, 2.12, 16.538], [9.595, 2.292, 20.222], [6.88, 4.103, 23.414], [2.919, 5.848, 23.802], [4.019, 9.272, 20.257], [0.161, 4.101, 22.041], [9.545, 2.353, 22.32], [0.345, 2.32, 17.569], [2.883, 0.601, 21.843], [5.408, 4.101, 22.032], [2.92, 2.343, 23.807], [9.266, 4.053, 17.975], [9.547, 5.853, 22.317], [1.185, 3.882, 18.566], [0.476, 2.35, 23.858], [9.162, 5.794, 20.136], [3.552, 2.314, 20.137], [1.489, 9.122, 19.54], [6.932, 10.198, 16.662], [3.843, 3.675, 16.15], [6.235, 1.142, 15.363], [4.121, 5.878, 20.173], [2.807, 7.692, 19.707], [5.41, 7.599, 22.022], [4.291, 5.849, 22.327], [2.886, 7.589, 21.842], [8.167, 2.357, 23.786], [8.073, 7.666, 19.717], [6.33, 7.516, 19.018], [9.351, 0.862, 17.982], [1.628, 7.598, 23.427], [1.626, 4.098, 23.434], [8.136, 4.103, 21.829], [3.634, 7.302, 17.829], [5.776, 6.233, 14.258], [8.136, 0.607, 21.829], [6.877, 0.604, 23.411], [1.286, 0.915, 18.54], [2.564, 6.902, 16.094], [8.167, 9.354, 23.778], [0.076, 5.786, 18.473], [9.259, 7.448, 18.204], [2.893, 0.408, 19.62], [2.884, 4.091, 21.85], [0.477, 9.351, 23.855], [4.293, 9.349, 22.32], [9.347, 9.04, 15.736], [1.628, 0.599, 23.429], [5.319, 5.468, 16.309], [0.164, 7.604, 22.033], [2.814, 4.177, 19.717], [5.728, 9.353, 23.841], [8.168, 5.857, 23.78], [5.649, 2.726, 16.436], [8.138, 7.601, 21.826], [3.807, 6.923, 14.392], [3.995, 4.304, 18.176], [5.406, 0.603, 22.026], [8.132, 3.81, 19.694], [5.186, 6.018, 18.303], [5.25, 9.494, 12.15], [1.013, 7.22, 17.365], [6.464, 2.03, 13.566], [10.029, 6.356, 11.204], [7.573, 8.926, 15.682], [3.091, 0.428, 16.36], [6.942, 7.31, 15.684], [7.288, 4.272, 16.494], [3.008, 5.328, 12.977], [3.776, 0.014, 17.899], [6.778, 4.792, 18.661], [0.169, 2.157, 15.558], [2.312, 5.053, 16.184], [0.894, 6.826, 14.575], [0.41, 8.98, 14.316], [1.803, 9.707, 15.947], [6.009, 9.319, 9.706], [0.065, 9.342, 17.842], [7.245, 3.908, 11.737], [7.216, 2.011, 19.449], [6.705, 7.51, 13.03], [8.569, 0.892, 19.597]]}, "structure_after_r2SCAN": {"cell_angstrom": [10.5, 10.5, 29.0], "elements": "O O O O O Si Si O Si Si Si O Si Si O O O Si O Si Si O O Si Si Si O O O O O Si O O O O O O O O Si O O O Si O O O O O O O O Si O O O Si Si O Si Si Si O Si O Si O O O O O Hf O O O Hf O Hf O O O O O O O Hf O O O Hf Hf O O O O Hf O O O O O O Hf Hf O Hf O Hf O O Hf O O Hf Hf O O Hf O Hf O Hf O Hf O Hf O O Hf O Hf O O Hf O O O O O O O Hf Hf O O O Ge Ge Ge O Dy Dy O O O O O Dy O O Dy O O O Ge", "tags": "1010110000001111001011010011000100110011101000010101110010110100101101102112222212121122122122212121111111122221112221122112111222121212212112111111111111111111111111", "positions_angstrom": [[9.572, 4.97, 10.196], [6.463, 9.793, 5.142], [9.253, 2.691, 13.061], [7.145, 3.904, 5.523], [5.013, 3.287, 10.655], [9.288, 0.914, 8.905], [5.062, 9.721, 5.98], [4.737, 3.018, 6.066], [2.286, 0.317, 6.06], [1.471, 7.931, 7.329], [6.609, 5.971, 8.416], [3.157, 4.156, 7.796], [0.265, 5.271, 13.856], [7.633, 3.046, 12.968], [1.414, 7.957, 8.955], [9.708, 6.125, 12.899], [5.326, 6.929, 8.041], [5.747, 4.28, 6.258], [1.304, 7.008, 11.414], [3.699, 2.698, 7.256], [2.307, 7.3, 10.136], [4.073, 0.598, 10.55], [3.79, 0.089, 5.424], [9.759, 2.638, 14.597], [8.681, 3.822, 6.091], [6.807, 9.943, 8.41], [2.643, 5.706, 9.783], [9.852, 10.186, 9.782], [4.597, 8.189, 5.871], [6.177, 4.528, 7.809], [0.676, 4.201, 8.435], [4.051, 2.159, 10.007], [8.748, 3.639, 7.711], [8.982, 10.395, 5.203], [4.194, 3.142, 13.964], [6.58, 5.625, 9.993], [1.889, 9.407, 6.772], [8.011, 6.479, 7.695], [9.663, 2.314, 9.646], [7.653, 0.758, 8.849], [2.195, 4.281, 9.076], [4.516, 2.015, 8.475], [9.99, 4.3, 14.972], [9.978, 0.842, 7.419], [9.97, 1.032, 5.804], [5.452, 10.163, 7.52], [8.366, 7.775, 5.38], [1.201, 4.406, 12.928], [2.732, 6.909, 7.077], [7.376, 9.584, 13.972], [0.962, 0.732, 5.196], [10.435, 9.407, 12.267], [3.54, 8.348, 10.476], [4.704, 9.559, 10.653], [9.45, 2.54, 5.444], [2.49, 1.681, 6.934], [5.328, 5.247, 12.269], [7.912, 9.303, 5.721], [9.434, 9.249, 11.04], [9.322, 7.694, 10.501], [9.066, 6.73, 6.435], [6.064, 4.478, 11.053], [4.341, 6.862, 6.731], [4.889, 5.607, 5.826], [6.87, 8.962, 12.526], [9.337, 5.275, 5.753], [9.725, 3.81, 9.035], [7.915, 9.596, 11.469], [0.046, 7.358, 6.765], [2.579, 2.971, 10.028], [7.302, 4.316, 14.006], [7.828, 9.237, 7.355], [9.733, 8.721, 22.044], [8.467, 2.103, 15.437], [1.714, 5.319, 19.704], [0.346, -0.029, 21.764], [7.064, 6.971, 23.134], [5.913, 1.721, 23.574], [4.474, 1.719, 22.054], [3.105, 8.712, 23.516], [9.129, 9.018, 19.58], [0.661, 5.221, 23.58], [4.73, 0.111, 15.0], [5.914, 5.224, 23.574], [2.775, 1.517, 16.294], [9.815, 1.665, 19.942], [7.065, 3.472, 23.14], [3.104, 5.216, 23.528], [4.19, 8.612, 19.984], [0.346, 3.469, 21.767], [9.73, 1.721, 22.046], [0.641, 1.734, 17.237], [3.068, -0.031, 21.569], [5.594, 3.469, 21.758], [3.105, 1.712, 23.533], [9.52, 3.477, 17.743], [9.732, 5.221, 22.042], [1.489, 3.315, 18.172], [0.661, 1.718, 23.584], [9.391, 5.179, 19.876], [3.766, 1.701, 19.855], [1.685, 8.572, 19.381], [7.303, 9.913, 16.463], [4.077, 3.058, 15.873], [6.6, 0.838, 15.126], [4.325, 5.276, 19.9], [2.923, 7.045, 19.413], [5.595, 6.967, 21.748], [4.476, 5.217, 22.053], [3.071, 6.957, 21.568], [8.352, 1.725, 23.512], [8.352, 7.063, 19.428], [6.62, 6.953, 18.761], [9.643, 0.312, 17.664], [1.813, 6.966, 23.153], [1.812, 3.466, 23.16], [8.321, 3.471, 21.555], [3.97, 6.838, 17.608], [6.161, 6.079, 14.086], [8.321, -0.025, 21.554], [7.062, -0.028, 23.137], [1.568, 0.264, 18.166], [2.885, 6.591, 15.892], [8.352, 8.722, 23.504], [0.33, 5.158, 18.291], [9.548, 6.814, 17.904], [3.123, -0.237, 19.366], [3.069, 3.459, 21.576], [0.662, 8.719, 23.581], [4.478, 8.717, 22.046], [9.746, 8.712, 15.51], [1.814, -0.033, 23.155], [5.711, 5.137, 16.064], [0.349, 6.972, 21.759], [3.069, 3.566, 19.433], [5.914, 8.721, 23.567], [8.353, 5.225, 23.506], [5.979, 2.417, 16.181], [8.323, 6.969, 21.552], [4.18, 6.616, 14.291], [4.198, 3.798, 17.856], [5.592, -0.029, 21.752], [8.339, 3.197, 19.42], [5.431, 5.475, 18.052], [5.357, 9.436, 12.131], [1.473, 6.641, 17.432], [6.786, 1.739, 13.318], [10.106, 6.322, 11.191], [7.971, 8.682, 15.459], [3.455, -0.15, 16.138], [7.38, 7.061, 15.426], [7.619, 3.934, 16.244], [3.289, 4.768, 13.146], [4.098, -0.575, 17.679], [7.013, 4.229, 18.433], [0.478, 1.811, 15.209], [2.807, 4.686, 15.607], [1.136, 6.503, 14.57], [0.734, 8.606, 13.998], [2.261, 9.034, 15.675], [5.997, 9.282, 9.672], [0.325, 8.779, 17.65], [7.388, 3.672, 11.498], [7.432, 1.408, 19.127], [6.886, 7.381, 12.746], [8.796, 0.312, 19.233]]}, "notes_on_the_results": {"known_limit": "Where our DFT code holds a lanthanide's 4f shell in the core, it uses pslibrary's PAW files with an added f projector. That projector was set by agreement with VASP, so a repeat in VASP isn't wholly independent. "}, "run_times": ["melt and quench of 2 cells with the learned potential PET-MAD, 64 runs (166 atoms): 1,964 to 5,375 s each on 4 vCPUs (AMD EPYC, Intel Xeon).", "r²SCAN relaxation in our DFT code, 128 runs (166 atoms): 105 to 1,311 s each on 16 vCPUs (AMD EPYC, Intel Xeon).", "HSE06 single point in our DFT code, 4 runs (166 atoms): 472 to 553 s each on 16 vCPUs (AMD EPYC)."]}